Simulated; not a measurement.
{"formula": "Cu2ZnGeTe4", "space_group": "I-4", "property": "point defect", "of": {"defect": "Mg on Cu's site", "site": ["Cu", "2c", 0, 0.5, 0.25]}, "method": {"name": "r²SCAN+rVV10 supercell at one k-point, searched from several starting structures in PBEsol, corrected for its size, and set against HSE06's band edges", "program": "VASP 6.6.1, with our DFT code for the band edges and the permittivity, and pydefect 0.10.1 for the correction", "known_error": "Twenty donors' levels were 0.15 eV from measured ones on average, but the seven deeper than 0.1 eV were 0.4 off and the worst 1.4; formation energies were 0.5 eV off for Schottky and Frenkel pairs, nearly all in halides, and a like calculation of neutral oxygen vacancies was 0.8 eV off; those tests had no host whose gap r²SCAN closes."}, "notes": ["The remaining notes are on the crystal's structure and ground state.", "r²SCAN+rVV10 puts Cu's and Ag's filled d levels too high, so such a compound's gap is typically 0.6 to 1.1 eV too narrow, and can close."], "caution": "Some of these results are doubtful; see the notes after them.", "values": {"host_band_gap_eV": 0.55, "stable_charges": [1, 0], "transition_levels": [{"charges": "+1/0", "above_valence_band_eV": 0.53, "below_conduction_band_eV": 0.01, "kind": "shallow donor"}], "formation_energy_with_fermi_level_at_valence_band_top_eV": {"+1": 0.32, "0": 0.85}, "formation_energy_with_fermi_level_in_mid_gap_eV": 0.59, "growth_for_these_energies": {"favours_the_defect": "most", "chemical_potentials_from_elements_at_0_K_eV": {"Mg": -1.97, "Cu": -0.18}, "in_equilibrium_with": ["the phases into which the crystal would decompose, in its place", "solid GeTe from Alexandria", "solid ZnTe from the Materials Project", "solid MgTe from the Materials Project"]}}, "structure": {"cell": {"a": 5.991, "c": 11.923}, "sites": [["Cu", "2a", 0, 0, 0], ["Cu", "2c", 0, 0.5, 0.25], ["Zn", "2b", 0, 0, 0.5], ["Ge", "2d", 0, 0.5, 0.75], ["Te", "8g", 0.239, 0.2491, 0.1236]], "relaxed_in": "r²SCAN+rVV10", "starting_structure": "a calculated one from the Materials Project"}, "ground_state": {"method": "r²SCAN+rVV10", "program": "our DFT code", "energy_above_hull_meV_per_atom": 11, "magnetic_order": "none"}, "notes_on_the_results": {"notes": ["Charges from +1 to −1 were calculated, in a supercell of 48 atoms whose images lie 11.2 Å apart. There, at one mean-value k-point, away from Γ, VASP relaxed nine defect structures with PBEsol, and then, with r²SCAN+rVV10, the best at each charge that the defect held. A relaxation stops, often at its first step in the second functional, once it is predicted to gain under 4 meV more in the first or 8 meV in the second, and that gain is counted. One that runs out of steps may have up to 50 meV left. The size correction (after Kumagai and Oba) uses a static permittivity of 14.5 to 14.8 by axis, from our DFT code's perturbation theory with r²SCAN. That functional gives this crystal a direct gap of only 0.22 eV, so the permittivity is a rough one, from a coarse k-mesh that avoids the points of high symmetry. Of two sites it is on the one that is lowest at a charge of +1, by 0.07 eV in PBEsol. Its other charges were started only there, and on another site its levels may differ.", "Aligned by the mean electrostatic potential, HSE06's valence-band top lies 0.38 eV below r²SCAN+rVV10's, and its conduction-band bottom 0.12 eV above r²SCAN+rVV10's, whose gap is 0.05 eV with the supercell's settings. Since its bands meet or nearly do, r²SCAN+rVV10's edges needn't be the same states as HSE06's, so whatever rests on them is rough. Spin–orbit coupling is left out, and may narrow that gap by up to a few tenths of an eV. Unless it is said below, a deep level stays put while those edges move, so its depth changes by that edge's shift.", "The level (+1/0) is shallow: no deeper state of its electron was found by a search that began in PBEsol, and a hydrogen-like model with a calculated band mass of 0.22 free-electron masses binds it by roughly 0.014 eV.", "At a charge of +1, it has 4 Te at 2.74 Å, where Cu had 4 Te at 2.57 Å.", "These energies put the crystal 11 meV per atom above its competing phases of other formulas, which is within the functional's error, so it is taken as level with them, which narrows the chemical potentials' range or fixes them.", "A DX centre isn't ruled out, since the search has missed that deep state of charge −1 in other such donors. With so narrow a gap in r²SCAN the bands are far from parabolic, so the band mass is rough, and so is a shallow level's depth. Only the nearest neighbours are listed, so longer bonds may be left out."]}, "run_times": {"this_property": ["Our DFT code, r²SCAN single point, 2 runs (8 atoms): 10 s (4×4×4 k-mesh) and 24 s (432 k-points) on 4 vCPUs (AMD EPYC).", "Our DFT code, r²SCAN single point with band energies (8 atoms, 200 k-points, bands at 162 k-points): 18 s on 16 vCPUs (AMD EPYC).", "Our DFT code, r²SCAN single point with band energies, 3 runs (8 atoms): from 11 s (5×5×5 k-mesh, bands at 4 k-points) to 15 s (200 k-points, bands at 3 k-points) on 4 vCPUs (AMD EPYC), summing to 41 s.", "Our DFT code, HSE06 single point with band energies, 2 runs (8 atoms, 75 k-points, bands at 3 k-points): 68 to 72 s each on 16 vCPUs (AMD EPYC).", "Our DFT code, HSE06 single point (8 atoms, 75 k-points): 43 s on 16 vCPUs (AMD EPYC).", "Our DFT code, r²SCAN DFPT permittivity and Born charges with their ground state (8 atoms, 4×4×4 k-mesh): 3.2 min on 16 vCPUs (AMD EPYC).", "Our DFT code, r²SCAN DFPT Γ-point phonons with their ground state (8 atoms, 4×4×4 k-mesh): 11 min on 16 vCPUs (AMD EPYC).", "pydefect, finite-size charge corrections, 8 runs: 2 to 3 s each on 4 vCPUs (AMD EPYC), summing to 18 s.", "Its runs, timed or not, include those on the perfect crystal, and any on an element, but not those behind its hull of competing phases."]}}